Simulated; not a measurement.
{"material": "amorphous Al₀.₅Zr₀.₅O₁.₂₇N₀.₃₂ on monolayer MoSe₂", "family": "amorphous insulators on monolayer channels", "design": {"channel": "MoSe2", "host": "Zr", "guest": "Al", "share": 0.5, "nitrogen": 0.2}, "what": "one cell of amorphous Al₀.₅Zr₀.₅O₁.₂₇N₀.₃₂", "formula": "Al22Zr22N14O56", "method": "Quenched from the melt with the learned potential PET-MAD, which also gave the vibrations, and relaxed with its cell in r²SCAN (our DFT code). The gap with vibrations is from one snapshot, so its difference from the gap at rest is noisy. A gap is at Γ. It passes over one filled level for every 20 anions, and up to as many empty ones that are spread over fewer than ten atoms. The optical permittivity is from r²SCAN in VASP.", "check_against_measurements": {"summary": "This method failed its check, against 20 barriers for holes by photoemission on MoS₂ and WS₂ of one or more layers. A change of insulator was 1.31 eV off (root mean square), where 0.5 was allowed and predicting no change gives 1.28. The values were 1.0 eV off, and the worst, one each of TiO₂ and ZnO, 2.5 eV. Three changes of channel on silica were 0.95 eV off, against 0.57. Six conduction edges by internal photoemission were from 0.4 eV too low to 1.4 eV too high. These figures are from before hydrogen was tethered to the anions in the melt. The channel's gap, which the barrier for electrons subtracts, is unchecked, as are the density, the permittivity and the bonds.", "properties": {}}, "caveats": ["By our own rule, a cell is partly crystallised if its cations' strongest Bragg peak is over half a perfect crystal's. Glassy ones have 0.15 to 0.4 of it, and some lie between.", "The hybrid's gaps of these glasses can miss those of real films by about 2 eV either way. Silica's is 9.9 eV against a measured 8.9 (Afanas'ev and Stesmans, 2000)."], "quench_ps": 13.8, "partly_crystallised": false, "density_g_cm3": 4.196, "optical_permittivity_zz": 4.156, "gap_ev": {"r2scan": 3.345, "hse06": 4.19, "dielectric_dependent_pbe0": 4.867, "dielectric_dependent_pbe0_with_vibrations": 4.794}, "cations": {"Al": {"anions_around": 4.273, "median_bond_angstrom": 1.819}, "Zr": {"anions_around": 6.0, "median_bond_angstrom": 2.127}}, "largest_force_left_ev_angstrom": 0.042, "structure_from_learned_potential": {"lattice_angstrom": [[11.364, 0.0, 0.0], [0.0, 11.364, 0.0], [0.0, 0.0, 11.364]], "sites_fractional": [["O", 0.5835, 0.7498, 0.1087], ["Al", 0.1759, 0.9266, 0.484], ["N", 0.3202, 0.205, 0.3991], ["O", 0.0884, 0.4505, 0.5677], ["Al", 0.0544, 0.4526, 0.728], ["O", 0.1282, 0.9395, 0.0362], ["Zr", 0.5976, 0.6416, 0.2765], ["Zr", 0.4242, 0.1225, 0.2732], ["Zr", 0.4565, 0.7381, 0.9717], ["O", 0.6205, 0.1069, 0.5607], ["O", 0.1891, 0.058, 0.828], ["Al", 0.5231, 0.8734, 0.437], ["O", 0.7778, 0.8568, 0.5776], ["Zr", 0.7617, 0.5069, 0.7748], ["O", 0.6705, 0.9095, 0.3827], ["Zr", 0.9526, 0.0766, 0.3423], ["Al", 0.3698, 0.7686, 0.5982], ["Zr", 0.7371, 0.8486, 0.1382], ["N", 0.2941, 0.0838, 0.1429], ["Zr", 0.2968, 0.7732, 0.2974], ["N", 0.2907, 0.6621, 0.9009], ["N", 0.1806, 0.643, 0.3458], ["O", 0.8218, 0.241, 0.0731], ["O", 0.0251, 0.2497, 0.4262], ["O", 0.821, 0.8734, 0.822], ["Zr", 0.0077, 0.7815, 0.2788], ["O", 0.6654, 0.4225, 0.8956], ["O", 0.1137, 0.82, 0.6002], ["Zr", 0.6676, 0.8223, 0.717], ["N", 0.4759, 0.0243, 0.4134], ["O", 0.328, 0.2728, 0.944], ["Zr", 0.423, 0.137, 0.5526], ["O", 0.6385, 0.4864, 0.6352], ["N", 0.0559, 0.6774, 0.1213], ["O", 0.8324, 0.2092, 0.6134], ["O", 0.8949, 0.434, 0.6928], ["O", 0.5224, 0.0134, 0.1492], ["Al", 0.2505, 0.5121, 0.2687], ["Zr", 0.516, 0.3189, 0.9044], ["O", 0.4056, 0.5415, 0.2306], ["O", 0.5759, 0.4871, 0.3775], ["Al", 0.3896, 0.9623, 0.0817], ["Zr", 0.1919, 0.2869, 0.4898], ["O", 0.4402, 0.9228, 0.9381], ["Al", 0.9272, 0.1647, 0.7319], ["Al", 0.6917, 0.1528, 0.69], ["Zr", 0.2355, 0.2675, 0.0989], ["N", 0.1513, 0.9011, 0.3004], ["O", 0.9033, 0.4621, 0.155], ["O", 0.7596, 0.7269, 0.2684], ["O", 0.4043, 0.3123, 0.1959], ["Al", 0.6496, 0.0735, 0.4083], ["O", 0.0363, 0.2757, 0.7383], ["O", 0.0332, 0.6032, 0.7702], ["Zr", 0.9102, 0.7174, 0.8806], ["Al", 0.2801, 0.994, 0.7187], ["O", 0.4304, 0.4773, 0.9894], ["O", 0.8054, 0.4409, 0.4498], ["N", 0.1702, 0.4275, 0.1579], ["Al", 0.4864, 0.4413, 0.1302], ["Al", 0.6791, 0.5175, 0.4879], ["O", 0.478, 0.7597, 0.3384], ["Al", 0.7708, 0.7883, 0.4278], ["Al", 0.804, 0.0117, 0.8935], ["N", 0.331, 0.8107, 0.1135], ["O", 0.3128, 0.8383, 0.4677], ["O", 0.9274, 0.7661, 0.4344], ["O", 0.7949, 0.1468, 0.8142], ["O", 0.9457, 0.0543, 0.9555], ["O", 0.8991, 0.9217, 0.2368], ["Zr", 0.1746, 0.7629, 0.0177], ["O", 0.5625, 0.7368, 0.8345], ["Zr", 0.9135, 0.3454, 0.5303], ["Al", 0.3253, 0.5043, 0.8668], ["N", 0.0221, 0.0011, 0.4831], ["O", 0.6388, 0.9959, 0.7756], ["O", 0.5918, 0.2637, 0.7439], ["O", 0.3134, 0.8453, 0.7239], ["O", 0.8335, 0.7689, 0.0308], ["Al", 0.5251, 0.3818, 0.661], ["O", 0.095, 0.2417, 0.9845], ["Al", 0.9669, 0.1751, 0.0513], ["Al", 0.0416, 0.5189, 0.1378], ["O", 0.2632, 0.2507, 0.6494], ["Al", 0.0652, 0.9752, 0.8878], ["N", 0.2684, 0.4368, 0.4154], ["Al", 0.1552, 0.0076, 0.1716], ["O", 0.6025, 0.178, 0.2795], ["O", 0.9848, 0.0218, 0.734], ["N", 0.2838, 0.6318, 0.6134], ["O", 0.7306, 0.0037, 0.0326], ["Zr", 0.2019, 0.2448, 0.8143], ["O", 0.2542, 0.0329, 0.5715], ["O", 0.4313, 0.4277, 0.7747], ["Zr", 0.6471, 0.1484, 0.1054], ["O", 0.6775, 0.6669, 0.4579], ["O", 0.784, 0.676, 0.7449], ["O", 0.1896, 0.4328, 0.8167], ["N", 0.0667, 0.8132, 0.8623], ["Zr", 0.7654, 0.4292, 0.0589], ["O", 0.8513, 0.539, 0.9316], ["N", 0.4797, 0.31, 0.5331], ["Al", 0.5078, 0.0309, 0.8494], ["O", 0.7963, 0.1185, 0.3783], ["O", 0.521, 0.8169, 0.5863], ["Al", 0.2011, 0.5611, 0.4965], ["O", 0.4122, 0.0756, 0.7375], ["O", 0.6309, 0.5168, 0.146], ["O", 0.5448, 0.1445, 0.9486], ["Zr", 0.9552, 0.8969, 0.603], ["O", 0.0466, 0.1277, 0.1829], ["Zr", 0.1782, 0.7097, 0.7414], ["Zr", 0.4314, 0.3743, 0.3801], ["O", 0.5936, 0.3199, 0.0748]]}, "structure_after_r2scan": {"lattice_angstrom": [[11.21, -0.031, -0.018], [-0.031, 11.45, 0.049], [-0.018, 0.049, 11.384]], "sites_fractional": [["O", 0.5771, 0.7484, 0.1064], ["Al", 0.1677, 0.9255, 0.4878], ["N", 0.3212, 0.2032, 0.4], ["O", 0.092, 0.4533, 0.5703], ["Al", 0.0557, 0.4533, 0.732], ["O", 0.1215, 0.9384, 0.039], ["Zr", 0.5936, 0.6409, 0.2735], ["Zr", 0.4235, 0.12, 0.275], ["Zr", 0.4551, 0.738, 0.968], ["O", 0.626, 0.1039, 0.5636], ["O", 0.1975, 0.0574, 0.8351], ["Al", 0.5246, 0.8717, 0.4359], ["O", 0.7801, 0.8483, 0.5748], ["Zr", 0.7622, 0.5079, 0.7772], ["O", 0.6727, 0.9106, 0.3824], ["Zr", 0.9554, 0.0786, 0.348], ["Al", 0.3691, 0.7697, 0.5992], ["Zr", 0.7254, 0.8568, 0.1371], ["N", 0.2955, 0.0808, 0.1442], ["Zr", 0.2908, 0.7778, 0.301], ["N", 0.2891, 0.6605, 0.9036], ["N", 0.1839, 0.6403, 0.3439], ["O", 0.8209, 0.2397, 0.0715], ["O", 0.0305, 0.2509, 0.4299], ["O", 0.8383, 0.8763, 0.8024], ["Zr", 0.9972, 0.7856, 0.2712], ["O", 0.669, 0.4185, 0.8966], ["O", 0.1071, 0.8172, 0.602], ["Zr", 0.6674, 0.8154, 0.7167], ["N", 0.4766, 0.0227, 0.4163], ["O", 0.328, 0.2707, 0.9483], ["Zr", 0.4255, 0.1331, 0.5555], ["O", 0.6384, 0.4907, 0.6339], ["N", 0.0475, 0.6784, 0.114], ["O", 0.8392, 0.2246, 0.6078], ["O", 0.8955, 0.4385, 0.692], ["O", 0.5274, 0.0062, 0.1516], ["Al", 0.2539, 0.5125, 0.2681], ["Zr", 0.5163, 0.3185, 0.9027], ["O", 0.4099, 0.5381, 0.228], ["O", 0.5776, 0.4866, 0.3785], ["Al", 0.3905, 0.9582, 0.086], ["Zr", 0.1985, 0.2862, 0.4945], ["O", 0.4352, 0.9208, 0.9413], ["Al", 0.93, 0.1676, 0.7275], ["Al", 0.6994, 0.1791, 0.6736], ["Zr", 0.232, 0.2671, 0.1029], ["N", 0.1443, 0.9047, 0.3033], ["O", 0.9033, 0.4601, 0.1598], ["O", 0.755, 0.731, 0.2619], ["O", 0.4028, 0.3109, 0.1976], ["Al", 0.651, 0.0715, 0.4081], ["O", 0.0364, 0.2804, 0.7425], ["O", 0.0343, 0.6019, 0.7757], ["Zr", 0.911, 0.7189, 0.8864], ["Al", 0.2815, 0.993, 0.7215], ["O", 0.4317, 0.4738, 0.9872], ["O", 0.8117, 0.4546, 0.4473], ["N", 0.1715, 0.4293, 0.157], ["Al", 0.4871, 0.4388, 0.1281], ["Al", 0.6807, 0.5228, 0.4875], ["O", 0.4758, 0.7614, 0.3368], ["Al", 0.772, 0.788, 0.4242], ["Al", 0.7939, 0.0054, 0.8834], ["N", 0.326, 0.8097, 0.1176], ["O", 0.3077, 0.839, 0.4708], ["O", 0.9265, 0.7526, 0.4223], ["O", 0.7903, 0.1377, 0.7966], ["O", 0.9409, 0.0559, 0.948], ["O", 0.8917, 0.9261, 0.2355], ["Zr", 0.1729, 0.7637, 0.0175], ["O", 0.558, 0.7258, 0.8303], ["Zr", 0.9227, 0.3604, 0.526], ["Al", 0.3258, 0.5047, 0.868], ["N", 0.0113, 0.9958, 0.4895], ["O", 0.6421, 0.9671, 0.8055], ["O", 0.5944, 0.2722, 0.7394], ["O", 0.3134, 0.8447, 0.7248], ["O", 0.8206, 0.7842, 0.0211], ["Al", 0.5214, 0.3871, 0.6575], ["O", 0.0932, 0.2409, 0.9853], ["Al", 0.964, 0.1703, 0.0489], ["Al", 0.041, 0.5203, 0.1371], ["O", 0.2677, 0.2449, 0.6548], ["Al", 0.0655, 0.9778, 0.8882], ["N", 0.2734, 0.437, 0.4163], ["Al", 0.1527, 0.0067, 0.172], ["O", 0.6022, 0.1756, 0.2786], ["O", 0.9983, 0.0315, 0.732], ["N", 0.2845, 0.6325, 0.6152], ["O", 0.7312, 0.0088, 0.0296], ["Zr", 0.2019, 0.2435, 0.8192], ["O", 0.2515, 0.0306, 0.5745], ["O", 0.4299, 0.4284, 0.774], ["Zr", 0.6489, 0.1491, 0.104], ["O", 0.6733, 0.6696, 0.4522], ["O", 0.7843, 0.6761, 0.7508], ["O", 0.1908, 0.4309, 0.8199], ["N", 0.0691, 0.8164, 0.8605], ["Zr", 0.7658, 0.4284, 0.0611], ["O", 0.8518, 0.5407, 0.9352], ["N", 0.4815, 0.3063, 0.5322], ["Al", 0.5099, 0.0259, 0.8549], ["O", 0.7971, 0.1216, 0.378], ["O", 0.5219, 0.8161, 0.5853], ["Al", 0.2048, 0.5614, 0.4959], ["O", 0.421, 0.0676, 0.7356], ["O", 0.632, 0.5155, 0.1455], ["O", 0.5463, 0.1445, 0.9459], ["Zr", 0.9511, 0.8969, 0.6226], ["O", 0.0463, 0.1277, 0.1819], ["Zr", 0.178, 0.7086, 0.7429], ["Zr", 0.4358, 0.372, 0.3777], ["O", 0.5917, 0.3186, 0.0746]]}, "run_times": ["r²SCAN and HSE06 on the channel in our DFT code, 2 runs (3 to 12 atoms): 10 to 58 s each on 16 vCPUs (AMD EPYC).", "melt, quench and vibrations of the glass with PET-MAD, 6 runs (114 atoms): 2,313 to 2,635 s each on 4 vCPUs (AMD EPYC).", "r²SCAN relaxation of the glass in our DFT code, 6 runs (114 atoms): 119 to 658 s each on 16 vCPUs (AMD EPYC).", "levels of the glass in our DFT code, once with HSE06 and twice with dielectric-dependent PBE0, 6 runs (114 atoms): 182 to 425 s each on 16 vCPUs (AMD EPYC, Intel Xeon).", "melt and quench of the film with PET-MAD, 16 runs (146 atoms): 2,467 to 2,744 s each on 4 vCPUs (AMD EPYC).", "relaxation of the sheet on the film with PET-MAD and D3, 16 runs (182 atoms): 464 to 958 s each on 4 vCPUs (AMD EPYC).", "r²SCAN+rVV10 relaxation of the stack in our DFT code, 16 runs (182 atoms): 94 to 191 s each on 16 vCPUs (AMD EPYC, Intel Xeon)."]}